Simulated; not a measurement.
{"formula": "EuTmCuS3", "space_group": "Cmcm", "property": "orbital make-up of the electronic states", "method": {"name": "r²SCAN, with Löwdin's projections of the states", "program": "our DFT code", "known_error": "In our tests on 61 crystals, our DFT code and VASP agreed within 0.05 eV on a centre and 1 point on a share nine times in ten, but another choice of orbitals often changes a share by 10 to 60% of itself, and typically moves a centre by 0.1 eV, or by 0.3 for an early metal's d and 0.7 for a metal's p."}, "notes": ["Our DFT code projects the states on free atoms' orbitals, made orthogonal by Löwdin's method, and our own script averages over energy, so counts and shares are approximate.", "A shell's centre is the mean energy of the middle 80% of its filled states, over all its element's atoms, and its marks are the means around their 10% and 90% points. Its count includes its share of the bonds, so a formally empty shell has one too.", "The shares of the highest filled and the lowest empty state are means over any states that are degenerate with them. Those within 0.3 eV can differ, since a flatter band nearby can outweigh that state.", "The rest of the states lies in shells that aren't named, such as most elements' outer s, or in no orbital, as between the atoms. Most metals' empty p shells aren't projected on, so their neighbours' counts and shares take in part of that weight.", "The d shells of Eu and Tm are wide enough to take in part of the neighbours' states, so their weight in the filled states can be too high.", "These states are calculated without spin–orbit coupling, which would split Eu 4f.", "The remaining notes are on the crystal's structure and ground state.", "Tm is calculated as trivalent, with its 4f electrons held in the core, so their moment and levels are left out. Its PAW file is pslibrary's, regenerated with an added f projector that was set by agreement with VASP.", "r²SCAN can make the volume of a compound of divalent Eu 5% too small. Tm's empty 4f level may really lie below the conduction band, and narrow the gap.", "r²SCAN puts europium's filled 4f states too high, so the real gap may be much wider than r²SCAN's.", "r²SCAN can choose the wrong magnetic order, or give one to a crystal that really has none."], "caution": "The crystal's structure or ground state is in some doubt; see the notes after the results.", "structure": {"cell": {"a": 3.875, "b": 12.784, "c": 10.035}, "sites": [["Eu", "4c", 0, 0.2502, 0.25], ["Tm", "4a", 0, 0, 0], ["Cu", "4c", 0, 0.5265, 0.25], ["S", "4c", 0, 0.9222, 0.25], ["S", "8f", 0, 0.3627, 0.568]], "relaxed_in": "r²SCAN", "starting_structure": "a calculated one from the Materials Project"}, "values": {"filled_shells": {"Eu 5d": {"electrons_per_atom": 1.4, "centre_eV": null, "lower_mark_eV": null, "upper_mark_eV": -2.3}, "Eu 4f": {"electrons_per_atom": 6.9, "centre_eV": -0.09, "lower_mark_eV": -0.2, "upper_mark_eV": 0.0}, "Tm 5d": {"electrons_per_atom": 2.0, "centre_eV": null, "lower_mark_eV": null, "upper_mark_eV": -2.4}, "Cu 3d": {"electrons_per_atom": 9.7, "centre_eV": -3.33, "lower_mark_eV": -5.0, "upper_mark_eV": -2.0}, "S 3p": {"electrons_per_atom": 4.7, "centre_eV": -4.39, "lower_mark_eV": -6.1, "upper_mark_eV": -2.2}}, "shares_within_0.3_eV_of_the_valence_band_top_percent": {"Eu 4f": 97, "S 3p": 1, "Tm 5d": 1, "Eu 5d": 1}, "shares_within_0.3_eV_of_the_conduction_band_bottom_percent": {"Tm 5d": 37, "Eu 5d": 28, "Eu 4f": 17, "S 3p": 8, "Cu 3d": 5, "the rest": 6}, "shares_of_the_highest_filled_state_percent": {"Eu 4f": 96, "S 3p": 3, "Cu 3d": 1}, "shares_of_the_lowest_empty_state_percent": {"Tm 5d": 50, "Eu 5d": 29, "Cu 3d": 7, "S 3p": 6, "the rest": 7}, "other_spins_edge_below_the_valence_band_top_eV": 1.34, "other_spins_edge_above_the_conduction_band_bottom_eV": 0.02, "top_and_bottom_have_opposite_spins": true}, "ground_state": {"method": "r²SCAN", "program": "our DFT code", "energy_above_hull_meV_per_atom": 0, "magnetic_order_without_the_4f_moments_of_Tm": "ferromagnetic", "kind_of_order_is_decided_in_this_method": false}, "notes_on_the_results": {"notes": ["Part of Eu 5d lies far down, among the s bands, which pull its lower mark down to −14.1 eV, and can pull its centre too, which comes out at −5.94 eV, so neither is given as a value.", "Part of Tm 5d lies far down, among the s bands, which pull its lower mark down to −13.7 eV, and can pull its centre too, which comes out at −5.42 eV, so neither is given as a value.", "Energies are from the valence-band top, and states are counted down to −12 eV, or −17 for Eu 5d, Tm 5d and S 3p. A shell may have gaps between its marks, so its centre is a mean and needn't be a level. Weight in a distant band can pull a mark far out, and the centre too.", "The remaining notes are on the crystal's structure and ground state.", "The magnetic order is undecided, since the lowest states are too close to rank with confidence."]}, "run_times": {"this_property": ["Our DFT code, r²SCAN single point with density of states (12 atoms, 192 k-points, 1,350-point k-mesh for the density of states, spin-polarised): 56 s on 16 vCPUs (AMD EPYC)."]}}